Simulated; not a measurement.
{"property": "adsorption energy", "adsorbate": "N", "adsorbate_name": "nitrogen atom", "adsorbate_formula": "N", "surface": "Ru(0001), with a full layer of H in fcc hollows", "series": ["Adsorption of single atoms on Ru(0001), with a full layer of H in fcc hollows, changing the element", "Adsorption of NHx on Ru(0001), with a full layer of H in fcc hollows, changing the number of H", "Adsorption of N on Ru(0001), changing how the surface is ended"], "definition": "The energy of the slab with one adsorbate, less those of the relaxed clean slab and the free adsorbate, so that a negative one means binding. It has no zero-point, thermal or spin–orbit term.", "method": "Plane-wave PAW DFT, with a dipole correction and Gaussian smearing of 0.2 eV, extrapolated to none. r²SCAN+rVV10 relaxed the slabs at a cutoff of 570 eV with a shifted 2×2 mesh, and their energies are single points with a shifted 3×3 mesh. rev-vdW-DF2, vdW-DF2 and RPBE each relaxed the lowest structure and its references again, with no search of its own (so a looser form may be lower in it) and with the slab scaled to its own lattice, at 510 eV (570 for vdW-DF2). The free adsorbate is in a box, at Γ with 0.01 eV of smearing. The DFT code's cutoffs are the middle of a smooth edge, and its single points have its search for lower electronic states. The slab's runs have no spin, and that with the adsorbate was tested for a magnetic state.", "slab": "The slab was cut from the bulk crystal, with 4 atomic layers. The lowest 2 are held at the bulk's places. Its cell has 64 Ru and 16 H, and one adsorbate on one side, which is 0.99 per nm².", "search": "The learned potential PET-MAD with D3 and another learned potential proposed poses from 128 starts and 8 further moves. DFT took a few steps in 10 trials, and went on to relax 3. The search didn't look for reactions with the surface or for sites beneath it, which may lie lower. Starts were put in contact, so a barrier may lie between the gas and a structure here.", "known_errors": "This sort of face wasn't checked against measurements. On others r²SCAN+rVV10 mostly bound small adsorbates too strongly, with mean errors of 23% for atoms, radicals and CO on bare metals, 31% for other molecules there and 41% on bare conducting compounds. Against the RPA on its own structures, on Cu, Ru, Mo and TiN, r²SCAN+rVV10 bound molecules more strongly by 0.42 eV on average (44%, in 38 cases), and atoms and radicals by 0.45 eV (12%, in 17). rev-vdW-DF2 did so by 21% and 13%. In 70 random cases, two searches that were at least as thorough as this one differed by over 0.05 eV in five (by up to 1.2 eV, or about 50%), and in a sixth only one of them found a minimum with the molecule whole. So a lower structure is missed in a few per cent or more. In 25 cases, 1.3 to 2 times the area moved the energy by 0.02 eV on average (1%), and 0.19 at most. On ten metallic faces two more held layers moved CO's and O's energies by 0.06 eV on average (2%), and by 0.13 at most.", "adsorption_energy_eV": {"r²SCAN+rVV10": -4.06, "rev-vdW-DF2": -4.45, "vdW-DF2": -4.02, "RPBE": -3.99}, "agreement": "The 4 functionals agree on the sign. They span 0.46 eV, or 11% of r²SCAN+rVV10's value.", "the_same_from_half_of_N2_eV": {"r²SCAN+rVV10": 0.74, "rev-vdW-DF2": 0.71, "vdW-DF2": 1.1, "RPBE": 1.07}, "lower_product_from_another_start": {"about": "So in r²SCAN+rVV10 the whole adsorbate is at best metastable. The barrier to this wasn't calculated and may be high, and other products may lie lower.", "binding": "It has become NH (with H from the slab, bonded to the surface's Ru). Within the slab 3 Ru–H bonds opened.", "energy_from_the_same_zero_eV": {"r²SCAN+rVV10": -5.39, "rev-vdW-DF2": -5.71, "vdW-DF2": -5.31, "RPBE": -5.21}}, "in_r²SCAN+rVV10": {"geometry": {"about": "A bond here is a distance within 0.4 Å of the sum of two covalent radii, or 0.3 Å with H.", "binding": "It is bonded to 3 Ru of the surface, in a hollow with no atom of the next layer beneath it. Within the slab 3 Ru–H bonds opened and 1 Ru–H bond formed.", "bonds_to_the_surface": {"adsorbate N to surface Ru (which had 3 H among its neighbours)": {"ang": [1.95, 1.95, 1.95], "bond_index_ICOBI": [0.75, 0.74, 0.74]}}, "height_of_its_lowest_N_over_the_outermost_Ru_ang": 1.29, "largest_move_in_the_slab_but_for_H_ang": {"Ru": 0.13}, "shortest_distance_to_its_periodic_images_ang": 10.79}, "parts_of_the_energy_eV": {"straining_the_slab": 1.1, "joining_the_two_in_those_shapes": -5.16}, "rVV10's_term_within_the_whole_eV": -0.11, "bader_charges_e": {"net_on_the_adsorbate's_atoms": -0.79, "at_its_closest_bonds_before_and_after": {"surface Ru (which had 3 H among its neighbours)": [0.21, 0.4]}}, "work_function_clean_and_covered_eV": [5.08, 5.21], "d_band_centre_of_the_clean_site_from_the_fermi_level_eV": {"Ru": -1.82}, "moments_muB": {"free_adsorbate": 3.0, "clean_slab": 0.0, "slab_with_the_adsorbate": 0.0, "of_which_on_the_adsorbate_by_hirshfeld": 0.0}, "vibrations": {"about": "Harmonic and unscaled. The slab is fixed. Modes against the surface are rough, and those under 100 cm⁻¹ aren't listed.", "adsorbed_per_cm": [579, 410, 407], "change_of_zero_point_energy_on_adsorption_eV": 0.09}, "other_relaxed_structures": [{"binding": "It is bonded to 3 Ru of the surface, in a hollow with an atom of the next layer beneath it. Within the slab 6 Ru–H bonds opened.", "closest_bonds": ["adsorbate N to surface Ru (which had 3 H among its neighbours), 1.89 Å", "adsorbate N to surface Ru (which had 3 H among its neighbours), 1.90 Å"], "energy_from_the_same_zero_eV": -3.93}], "structure": {"about": "In Å, from the slab's nearest atom, with z along the outward normal.", "cell_ang": [[10.788, 0.0, 0.0], [-5.394, 9.343, 0.0], [0.0, 0.0, 24.0]], "adsorbate": ["N 1.32 -0.76 1.22"], "nearest_atoms_of_the_slab": ["Ru 0.00 0.00 0.00", "Ru 2.61 0.02 -0.01", "Ru 1.29 -2.27 -0.01", "H 2.68 -3.11 0.93", "H 2.66 1.60 0.96", "H -0.06 -3.10 0.96", "H 4.03 -0.76 0.94", "H -0.05 1.60 0.95", "H -1.41 -0.76 0.95", "H 4.02 -2.32 1.63", "Ru 4.04 -2.33 0.04", "Ru 1.32 2.39 -0.10", "Ru -1.41 -2.34 -0.10", "Ru -0.03 -1.54 -2.20", "Ru 1.32 0.80 -2.20", "Ru 2.66 -1.54 -2.20"]}}, "as_the_other_functionals_relaxed_it": {"rev-vdW-DF2": {"lattice_longer_by_percent": 0.5, "bond_from_its_N_to_Ru_ang": 1.95}, "vdW-DF2": {"lattice_longer_by_percent": 3.6, "bond_from_its_N_to_Ru_ang": 1.97}, "RPBE": {"lattice_longer_by_percent": 1.4, "bond_from_its_N_to_Ru_ang": 1.96}}, "orbital_levels_from_the_vacuum_eV": {"about": "An empty level within 1.2 eV of the vacuum is left out.", "r²SCAN+rVV10": {"free_adsorbate": {"highest_filled": -8.85, "lowest_empty": -3.11}}}, "runs_below": "They are those on the slab with its adsorbate, and any that ran out of memory. The references' had like inputs, and are left out with their warnings. The first steps were stopped after six on purpose, which the DFT code can call a failure.", "run_times": ["relaxations with a learned potential, and not DFT (81 atoms): 5 s on one shared H100.", "search for poses with the learned potential PET-MAD-S 1.6.0 and D3 (81 atoms): 276 s on 16 vCPUs (Intel Xeon).", "r²SCAN+rVV10 first steps from several poses in the DFT code, 3 runs (81 atoms): 443 to 1,169 s each on 8 vCPUs (AMD EPYC).", "r²SCAN+rVV10 forces at displaced structures, for vibrations, in the DFT code (81 atoms): 260 s on 8 vCPUs (AMD EPYC).", "r²SCAN+rVV10 single point (81 atoms): 904 s on 16 vCPUs (AMD EPYC).", "r²SCAN+rVV10 single point, 2 runs (81 atoms): 232 to 292 s each on 8 vCPUs (AMD EPYC).", "rev-vdW-DF2 relaxation, 2 runs (81 atoms): 53 to 64 s each on 8 vCPUs (AMD EPYC).", "rev-vdW-DF2 single point, 2 runs (81 atoms): 65 to 90 s each on 8 vCPUs (AMD EPYC).", "vdW-DF2 relaxation, 2 runs (81 atoms): 136 to 223 s each on 8 vCPUs (AMD EPYC, Intel Xeon).", "vdW-DF2 single point, 2 runs (81 atoms): 70 to 95 s each on 8 vCPUs (AMD EPYC).", "RPBE relaxation, 2 runs (81 atoms): 54 to 73 s each on 8 vCPUs (AMD EPYC).", "RPBE single point, 2 runs (81 atoms): 61 s each on 8 vCPUs (AMD EPYC)."]}